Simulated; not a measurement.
{"formula": "Ga2Te2Se", "space_group": "Imm2", "property": "relaxed structure and formation energy", "method": {"name": "r²SCAN+rVV10", "program": "dft", "known_error": "On compounds with a large volume per atom in our tests, it missed measured formation enthalpies by 0.06 eV per atom and volumes by 1.7% on average. Its competing phases and elements may have used any of our builds. Put on one zero, their energies agreed within 0.13 meV per atom in nine of ten, but about one magnetic run in fifty ended in another state."}, "notes": ["A learned potential took the relaxation's first steps, and DFT finished it. No distortion of lower symmetry was looked for, except any that an order of spins or orbitals brings, so the crystal may be unstable against one.", "The values with spin–orbit coupling rest on a further run, with no atom moved. All the others leave it out.", "The hull is built from a list of measured and predicted phases of these elements, in the same method. Most of those were relaxed by a learned potential and then loosely by DFT, which in a few left the potential's cell as it was.", "The formation energy is relative to α-Ga, trigonal Te and trigonal Se.", "The gap in r²SCAN+rVV10 is typically 20 to 30% too narrow, by our tests.", "With spin–orbit coupling a gap in r²SCAN+rVV10 is usually too narrow, so it needn't be nearer the real one than the gap without."], "values": {"formation_energy_eV_per_atom": -0.473, "energy_above_hull_meV_per_atom": 17, "cohesive_energy_eV_per_atom": 3.23, "band_gap_eV": 1.41, "gap_is_direct": false, "least_direct_gap_eV": 1.52, "density_g_per_cm3": 5.36, "volume_Å3_per_atom": 29.33, "magnetic_order": "none", "formation_energy_with_spin_orbit_eV_per_atom": -0.468, "band_gap_with_spin_orbit_eV": 1.27, "least_direct_gap_with_spin_orbit_eV": 1.39, "dimensions_of_bonding": 3, "is_polar": true, "nearest_neighbours_Å": {"Ga–Se": 2.35, "Ga–Te": 2.64}, "neighbours": {"Ga": "1 Se at 2.35 Å and 3 Te (1 at 2.64 and 2 at 2.66 Å) [GaSeTe₃ tetrahedron, angles 101 to 115°]", "Te": "3 Ga (1 at 2.64 and 2 at 2.66 Å)", "Se": "2 Ga at 2.35 Å (106° apart)"}, "shortest_distances_of_other_pairs_Å": {"Ga–Ga": 3.75}, "lowest_mixture_of_other_formulas": [{"formula": "Ga2Te3", "space_group": "Cc", "share_of_atoms": 0.5, "formation_energy_eV_per_atom": -0.382, "structure_is_from": "the Materials Project"}, {"formula": "Ga2TeSe2", "space_group": "I4_1md", "share_of_atoms": 0.5, "formation_energy_eV_per_atom": -0.6, "structure_is_from": "the Materials Project"}], "energy_above_that_mixture_meV_per_atom": 17}, "measured": ["Measured on Ga2SeTe2 (defect zincblende, vacancies without long-range order, F-43m): band gap 1.27 eV (optical transmission and reflectance).", "Measured on Ga2SeTe2 (defect zincblende with ordered vacancy planes, F-43m): band gap 1.22 eV (optical transmission and reflectance)."], "structure": {"cell": {"a": 4.118, "b": 12.163, "c": 5.855}, "sites": [["Ga", "4d", 0, 0.1542, 0], ["Te", "4d", 0, 0.3456, 0.2119], ["Se", "2a", 0, 0, 0.2428]], "relaxed_in": "r²SCAN+rVV10", "before_relaxation": {"source": "a calculated one, made by putting other elements into a structure from the Materials Project or the Crystallography Open Database and relaxing it with the learned potential PET-OMat", "space_group": "Imm2", "cell": {"a": 4.2, "b": 12.385, "c": 5.999}, "sites": [["Ga", "4d", 0, 0.1547, 0], ["Te", "4d", 0, 0.3445, 0.215], ["Se", "2a", 0, 0, 0.2376]]}}, "notes_on_the_results": {"notes": ["Through its 3 Te and 1 Se, Ga shares corners with 7 Ga (Ga–Se/Te–Ga 101 to 107°).", "Another structure of this formula, one from OQMD in space group Cc, lies 2 meV per atom below the crystal, which counts as a tie, and has nearly the same volume.", "No moments survive from a start with parallel spins.", "The band gap is indirect, from Γ to a point near k = (0, 1, 0.28). The least direct gap lies at Γ. Here k is in the reciprocal axes of the conventional cell."]}, "run_times": {"relaxation_and_ground_state": ["The learned potential PET-MAD, first guess at the structure, which DFT may not use (5 atoms): 12 s on 4 vCPUs (Intel Xeon).", "r²SCAN+rVV10 single point, 3 runs (5 atoms): from 3 s (48 k-points) to 10 s (64 k-points, spin-polarised) on 4 vCPUs, summing to 21 s.", "r²SCAN+rVV10 relaxation (5 atoms, 64 k-points, 5 steps): 11 s on 4 vCPUs (Intel Xeon 6975P-C).", "r²SCAN+rVV10 single point with band energies, 3 runs (5 atoms, 64 k-points): from 6 s (bands at 29 k-points) to 14 s (bands at 92 k-points) on 4 vCPUs, summing to 27 s.", "r²SCAN+rVV10+SOC single point with band energies, 2 runs (5 atoms, 48 k-points): 14 s (with a search for the band edges over many further k-points) and 17 s (bands at 8 k-points) on 4 vCPUs.", "Together these used 6.8 vCPU-minutes."]}}